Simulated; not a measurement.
{"property": "energy of a planar fault", "host": "BeO", "host_structure": "wurtzite", "fault": "I3 (T2) stacking fault on (0 0 0 1)", "series": ["The I3 (T2) stacking fault on (0 0 0 1) in wurtzite crystals", "Planar faults in wurtzite BeO"], "definition": "The energy is the excess over the perfect crystal, for each unit of the fault's area.", "method": "r²SCAN, with plane waves and PAW, in a periodic cell of 48 atoms with no vacuum, and one fault in its 52 Å. The stacking defines the structure, so none was searched for. The atoms and the cell relaxed along the normal, keeping the threefold symmetry. The plane waves faded out smoothly about a cutoff of 540 eV, with Gaussian smearing of 0.01 eV, and energies are taken to zero width. It was relaxed on 10×10×1 k-points, and its energy is on 17×17×1. The DFT code's search for lower electronic states ran on each final structure, and included magnetic ones. HSE06, PBEsol and LDA repeated it as single points on r²SCAN's structures, at 510, 510 and 510 eV. The structures were scaled by 1.000 for PBEsol and 0.990 for LDA, which brings the pure host to that functional's own volume. HSE06 took the coarser mesh, and its energies add r²SCAN's change from that to the finer one. TASK gave band edges alone. There is no spin–orbit coupling, and no vibration or temperature. Neighbours are listed out to 2.00 Å, or to 1.22 times the nearest one's distance if that is more.", "known_errors": "Against measured intrinsic, I2 and single Shockley faults in 20 semiconductors, the median error was 10% (6 mJ/m²) in r²SCAN, 11% in HSE06, 18% in PBEsol and 29% in LDA. r²SCAN missed by a factor of 1.7 to 4.6 in ZnO, where it was low, and in GaN, InN, BeO, ZnS and ZnSe, where it was high. Other stackings' energies weren't checked. Cells half as long again moved 14 faults' energies by 1.2 mJ/m² (0.5%) on average, and at most by 9 (2.5%).", "fault_energy_mJ_per_m2": {"r2SCAN": 72.8, "HSE06": 84.7, "PBEsol": 67.0, "LDA": 61.9}, "agreement": "The methods agree on the sign. They span 22.8, or 32% of their mean size.", "band_edges": {"about": "These are one-electron levels of the repeated cell, with no exciton. Each shift is from the perfect crystal's edge, aligned by the atoms' potentials midway between faults, and a narrowing over the gap means that the bands overlap. r²SCAN looked for the edges at the crystal's valleys and along lines of the plane's zone, and the other functionals took its best k-points, which are in the cell's first two reciprocal vectors. A share is a level's within 7 Å of a fault's middle, where 25% of the atoms lie. A level that the fault binds weakly or repels depends on the faults' spacing, and on the field that their steps of potential leave between them. A shift away from the gap comes from the repetition, and a lone fault has none. Against 12 measured falls of an exciton's energy at stacking faults, HSE06's narrowing had a median error of 23% (0.03 eV). It was within 15% for six of seven faults in 4H-SiC and 78% too large for the (4,1) fault, and 31 to 52% too small in GaN, ZnO and GaAs. Other boundaries' levels weren't checked. Cells half as long again moved five narrowings by 0.02 eV (14%) on average, and more than doubled 3C-SiC's, which is polar.", "HSE06": {"perfect_gap_eV": 9.564, "narrowing_eV": 0.06, "last_filled_level": {"shift_eV": 0.02, "share_near_a_fault": 0.29, "k_in_the_plane": [0.0, 0.0]}, "first_empty_level": {"shift_eV": -0.039, "share_near_a_fault": 0.36, "k_in_the_plane": [0.0, 0.0]}}, "r2SCAN": {"perfect_gap_eV": 8.557, "narrowing_eV": 0.061, "last_filled_level": {"shift_eV": 0.023, "share_near_a_fault": 0.35, "k_in_the_plane": [0.0, 0.0]}, "first_empty_level": {"shift_eV": -0.038, "share_near_a_fault": 0.35, "k_in_the_plane": [0.0, 0.0]}}, "TASK": {"perfect_gap_eV": 9.925, "narrowing_eV": 0.076, "last_filled_level": {"shift_eV": 0.027, "share_near_a_fault": 0.29, "k_in_the_plane": [0.0, 0.0]}, "first_empty_level": {"shift_eV": -0.049, "share_near_a_fault": 0.39, "k_in_the_plane": [0.0, 0.0]}}, "agreement_on_the_narrowing": "The methods agree on the sign. They span 0.016, or 24% of their mean size."}, "rise_in_an_electron's_potential_energy_across_the_fault_towards_the_cation_face_eV": {"r2SCAN": -0.264, "HSE06": -0.262, "PBEsol": -0.266, "LDA": -0.267}, "at_the_fault_r2SCAN": {"energy_for_each_cell_of_the_plane_meV": 28.5, "area_of_that_cell_ang2": 6.27, "on_the_coarser_mesh_mJ_per_m2": 72.8, "expansion_along_the_normal_ang": 0.01, "before_relaxing_mJ_per_m2": 74.6, "layers_by_cubic_or_hexagonal_stacking": "hhhhhhhhhhhchchhhhhhhhhh", "nearest_inequivalent_atoms": [{"element": "Be", "height_ang": -5.2, "stacking": "hexagonal", "neighbours_ang": "3 O at 1.643, 1 O at 1.650", "bader_charge_e": 1.76}, {"element": "O", "height_ang": -3.55, "stacking": "hexagonal", "neighbours_ang": "3 Be at 1.642, 1 Be at 1.650", "bader_charge_e": -1.76}, {"element": "Be", "height_ang": -3.02, "stacking": "cubic", "neighbours_ang": "3 O at 1.642, 1 O at 1.654", "bader_charge_e": 1.76}, {"element": "O", "height_ang": -1.36, "stacking": "cubic", "neighbours_ang": "3 Be at 1.645, 1 Be at 1.654", "bader_charge_e": -1.76}, {"element": "Be", "height_ang": -0.82, "stacking": "hexagonal", "neighbours_ang": "4 O at 1.646", "bader_charge_e": 1.76}, {"element": "O", "height_ang": 0.82, "stacking": "hexagonal", "neighbours_ang": "3 Be at 1.642, 1 Be at 1.649", "bader_charge_e": -1.76}, {"element": "Be", "height_ang": 1.36, "stacking": "cubic", "neighbours_ang": "3 O at 1.642, 1 O at 1.654", "bader_charge_e": 1.76}, {"element": "O", "height_ang": 3.01, "stacking": "cubic", "neighbours_ang": "3 Be at 1.645, 1 Be at 1.654", "bader_charge_e": -1.76}, {"element": "Be", "height_ang": 3.55, "stacking": "hexagonal", "neighbours_ang": "4 O at 1.646", "bader_charge_e": 1.76}, {"element": "O", "height_ang": 5.2, "stacking": "hexagonal", "neighbours_ang": "3 Be at 1.643, 1 Be at 1.649", "bader_charge_e": -1.76}]}, "perfect_crystal_r2SCAN": {"space_group": "P6_3mc (186)", "unstrained_cell_to_which_the_indices_refer": {"a_ang": 2.691, "b_ang": 2.691, "c_ang": 4.371, "alpha": 90.0, "beta": 90.0, "gamma": 120.0}, "bulk_modulus_at_fixed_shape_and_sites_GPa": 225, "unstrained_gap_eV": 8.56, "atoms": [{"element": "O", "neighbours_ang": "3 Be at 1.643, 1 Be at 1.651", "bader_charge_e": -1.76}, {"element": "Be", "neighbours_ang": "3 O at 1.643, 1 O at 1.651", "bader_charge_e": 1.76}]}, "structure_r2SCAN": {"space_group": "P3m1 (156)", "cell_ang": [[2.691, 0.0, 0.0], [1.345, 2.33, 0.0], [0.0, 0.0, 52.459]], "atoms_ang": ["Be 0.000 0.000 -0.004", "O 0.000 0.000 1.646", "Be 1.345 0.777 2.181", "O 1.345 0.777 3.831", "Be 0.000 0.000 4.366", "O 0.000 0.000 6.016", "Be 1.345 0.777 6.552", "O 1.345 0.777 8.202", "Be 0.000 0.000 8.737", "O 0.000 0.000 10.387", "Be 1.345 0.777 10.923", "O 1.345 0.777 12.573", "Be 0.000 0.000 13.108", "O 0.000 0.000 14.758", "Be 1.345 0.777 15.293", "O 1.345 0.777 16.943", "Be 0.000 0.000 17.479", "O 0.000 0.000 19.129", "Be 1.345 0.777 19.664", "O 1.345 0.777 21.314", "Be 0.000 0.000 21.850", "O 0.000 0.000 23.499", "Be 1.345 0.777 24.032", "O 1.345 0.777 25.686", "Be 2.691 1.554 26.226", "O 2.691 1.554 27.875", "Be 1.345 0.777 28.408", "O 1.345 0.777 30.062", "Be 0.000 0.000 30.601", "O 0.000 0.000 32.250", "Be 1.345 0.777 32.786", "O 1.345 0.777 34.436", "Be 0.000 0.000 34.971", "O 0.000 0.000 36.621", "Be 1.345 0.777 37.157", "O 1.345 0.777 38.807", "Be 0.000 0.000 39.342", "O 0.000 0.000 40.992", "Be 1.345 0.777 41.527", "O 1.345 0.777 43.177", "Be 0.000 0.000 43.713", "O 0.000 0.000 45.363", "Be 1.345 0.777 45.898", "O 1.345 0.777 47.548", "Be 0.000 0.000 48.084", "O 0.000 0.000 49.733", "Be 1.345 0.777 50.269", "O 1.345 0.777 51.919"]}, "run_times": ["r²SCAN relaxation of the perfect crystal, in the DFT code (4 atoms): 10 s on 8 vCPUs (AMD EPYC).", "r²SCAN relaxation of a fault, with single points of it and of the perfect crystal, in the DFT code (48 atoms): 109 s on 16 vCPUs (AMD EPYC).", "HSE06 single points on r²SCAN's structures, in the DFT code (48 atoms): 378 s on 16 vCPUs (Intel Xeon).", "PBEsol search for the perfect crystal's volume, in the DFT code (4 atoms): 4 s on 8 vCPUs (AMD EPYC).", "PBEsol single points on r²SCAN's structures, in the DFT code (48 atoms): 71 s on 16 vCPUs (Intel Xeon).", "LDA search for the perfect crystal's volume, in the DFT code (4 atoms): 4 s on 8 vCPUs (AMD EPYC).", "LDA single points on r²SCAN's structures, in the DFT code (48 atoms): 46 s on 16 vCPUs (Intel Xeon 6975P-C).", "TASK single points on r²SCAN's structures, in the DFT code (48 atoms): 49 s on 16 vCPUs (AMD EPYC)."]}